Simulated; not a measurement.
{"formula": "CsAu(N3)4", "space_group": "C2/c", "property": "spin–orbit splittings at the band edges", "method": {"name": "r²SCAN with spin–orbit coupling", "program": "dft", "known_error": "In our tests on 11 semiconductors with no atom heavier than tellurium, r²SCAN's split-off energies were typically 5% under the measured ones (in Carrier and Wei, arXiv:cond-mat/0403409), while its gaps are usually too narrow, and its spin splittings have had only one test against measurement (Sakano et al., arXiv:1205.3005)."}, "notes": ["The bands, and so the gap, were made self-consistent with spin–orbit coupling, with no atom moved.", "The crystal has an inversion, which with time reversal keeps every level twofold, so no band's spins are split.", "Coordinates of k are in the reciprocal axes of the conventional cell.", "The remaining notes are on the crystal's structure and ground state.", "r²SCAN makes azides too stable beside N₂. So an azide can seem stable though the real one would release energy by giving off N₂.", "The gap in r²SCAN is typically 20 to 30% too narrow, by our tests."], "values": {"r²SCAN_gap_without_the_coupling_eV": 1.76, "r²SCAN_gap_with_the_coupling_eV": 1.76, "valence_top_at": "zone-boundary point k = (0, 1, 0)", "conduction_bottom_at": "Γ", "valence_spin_splitting_meV": 0, "valence_spin_splitting_coefficient_α_eV_Å": 0, "conduction_spin_splitting_meV": 0, "conduction_spin_splitting_coefficient_α_eV_Å": 0}, "structure": {"cell": {"a": 10.355, "b": 11.045, "c": 8.45, "beta": 92.92}, "sites": [["Cs", "4e", 0, 0.0808, 0.25], ["Au", "4e", 0, 0.4895, 0.25], ["N", "8f", 0.0924, 0.1884, 0.6035], ["N", "8f", 0.1055, 0.2881, 0.6384], ["N", "8f", 0.1147, 0.3505, 0.175], ["N", "8f", 0.1328, 0.3917, 0.6714], ["N", "8f", 0.202, 0.1024, 0.9661], ["N", "8f", 0.2079, 0.3781, 0.1028]], "relaxed_in": "r²SCAN", "starting_structure": "a calculated one from the Materials Project"}, "ground_state": {"method": "r²SCAN", "program": "dft", "energy_above_hull_meV_per_atom": 561, "magnetic_order": "none"}, "notes_on_the_results": {"notes": ["Without the coupling, neither edge is a threefold level that lies clear of the other bands, so no split-off energy is given."]}, "run_times": {"this_property": ["r²SCAN+SOC single point with band energies (28 atoms, 24 k-points, with a search for the band edges over many further k-points): 25 s on 16 vCPUs (AMD EPYC)."]}}